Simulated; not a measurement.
{"formula": "PtScF6", "space_group": "P-1", "property": "infrared spectrum", "method": {"name": "r²SCAN, from the harmonic vibrations at Γ and the Born charges, with those charges from Berry phases, and with the electronic permittivity in HSE06", "program": "dft", "known_error": "In our tests of r²SCAN on 200 measured infrared and Raman lines of 41 crystals, half of the frequencies were within 1.6% and nine in ten within 7%, soft ones worst, but no intensity was compared with a measurement; none of those tests was on a magnet."}, "notes": ["In our tests HSE06's electronic permittivity was 5% below the measured one in MnO, and 7 to 25% below PBEsol+U's in four oxides.", "By symmetry, the optical modes are 9Ag, seen in Raman spectra alone; and 12Au, seen in infrared spectra alone.", "Only a few kinds of bond are examined in naming a mode's motion, so it may also stretch others.", "The lines are at their harmonic, transverse frequencies. Stability away from Γ wasn't calculated. Intensities are areas, averaged over directions and for a mole of the formula as it's written. A relative one has the largest as 100, and is null where symmetry forbids the line. Only the main shares of the kinetic energy are given.", "The values leave out spin–orbit coupling.", "The remaining notes are on the crystal's structure and ground state.", "The magnetic orders were compared without spin–orbit coupling, which is strong on Pt, and can change which is lowest.", "r²SCAN can choose the wrong magnetic order, or give one to a crystal that really has none."], "caution": "The crystal's structure or ground state is in some doubt; see the notes after the results.", "structure": {"cell": {"a": 5.12, "b": 5.118, "c": 5.557, "alpha": 63.66, "beta": 89.53, "gamma": 61.51}, "sites": [["Pt", "1a", 0, 0, 0], ["Sc", "1f", 0.5, 0, 0.5], ["F", "2i", 0.1168, 0.1323, 0.2464], ["F", "2i", 0.2369, 0.149, 0.7485], ["F", "2i", 0.4112, 0.4688, 0.2664]], "relaxed_in": "r²SCAN", "starting_structure": "a calculated one from the Alexandria database"}, "values": {"infrared_active_lines": 12, "strongest_line_cm-1": 462, "its_intensity_km_per_mol": 1151, "total_intensity_km_per_mol": 3508, "highest_polar_longitudinal_frequency_cm-1": 667, "lines": [{"frequency_cm-1": 109, "symmetry": "Ag", "relative_intensity": null, "raman_active": true, "kinetic_energy": "F 100%"}, {"frequency_cm-1": 116, "symmetry": "Au", "relative_intensity": 4, "raman_active": false, "kinetic_energy": "F 91%"}, {"frequency_cm-1": 136, "symmetry": "Ag", "relative_intensity": null, "raman_active": true, "kinetic_energy": "F 100%"}, {"frequency_cm-1": 161, "symmetry": "Au", "relative_intensity": 3, "raman_active": false, "kinetic_energy": "F 63%, Sc 22%, Pt 15%"}, {"frequency_cm-1": 200, "symmetry": "Au", "relative_intensity": 4, "raman_active": false, "kinetic_energy": "F 79%, Sc 17%"}, {"frequency_cm-1": 208, "symmetry": "Ag", "relative_intensity": null, "raman_active": true, "kinetic_energy": "F 100%"}, {"frequency_cm-1": 211, "symmetry": "Au", "relative_intensity": 4, "raman_active": false, "kinetic_energy": "F 47%, Pt 28%, Sc 25%"}, {"frequency_cm-1": 215, "symmetry": "Au", "relative_intensity": 6, "raman_active": false, "kinetic_energy": "F 54%, Sc 35%"}, {"frequency_cm-1": 226, "symmetry": "Au", "relative_intensity": 8, "raman_active": false, "kinetic_energy": "F 83%"}, {"frequency_cm-1": 229, "symmetry": "Ag", "relative_intensity": null, "raman_active": true, "kinetic_energy": "F 100%"}, {"frequency_cm-1": 243, "symmetry": "Ag", "relative_intensity": null, "raman_active": true, "kinetic_energy": "F 100%"}, {"frequency_cm-1": 264, "symmetry": "Ag", "relative_intensity": null, "raman_active": true, "kinetic_energy": "F 100%"}, {"frequency_cm-1": 269, "symmetry": "Au", "relative_intensity": 17, "raman_active": false, "kinetic_energy": "F 62%, Sc 24%", "motion": "stretches Pt–F"}, {"frequency_cm-1": 346, "symmetry": "Au", "relative_intensity": 19, "raman_active": false, "kinetic_energy": "F 46%, Sc 44%", "motion": "stretches Sc–F"}, {"frequency_cm-1": 356, "symmetry": "Au", "relative_intensity": 23, "raman_active": false, "kinetic_energy": "F 50%, Sc 41%", "motion": "stretches Sc–F"}, {"frequency_cm-1": 462, "symmetry": "Au", "relative_intensity": 100, "raman_active": false, "kinetic_energy": "F 55%, Sc 45%", "motion": "stretches Sc–F"}, {"frequency_cm-1": 462, "symmetry": "Ag", "relative_intensity": null, "raman_active": true, "kinetic_energy": "F 100%", "motion": "stretches Pt–F and Sc–F"}, {"frequency_cm-1": 477, "symmetry": "Ag", "relative_intensity": null, "raman_active": true, "kinetic_energy": "F 100%", "motion": "stretches Pt–F"}, {"frequency_cm-1": 515, "symmetry": "Au", "relative_intensity": 61, "raman_active": false, "kinetic_energy": "F 86%", "motion": "stretches Pt–F"}, {"frequency_cm-1": 518, "symmetry": "Au", "relative_intensity": 55, "raman_active": false, "kinetic_energy": "F 87%", "motion": "stretches Pt–F"}, {"frequency_cm-1": 619, "symmetry": "Ag", "relative_intensity": null, "raman_active": true, "kinetic_energy": "F 100%", "motion": "stretches Pt–F and Sc–F"}]}, "ground_state": {"method": "r²SCAN", "program": "dft", "energy_above_hull_meV_per_atom": 81, "magnetic_order": "antiferromagnetic"}, "notes_on_the_results": {"notes": ["The Born charges, as means over directions and each element's atoms, are 3.02 for Pt, 4.25 for Sc and −1.21 for F. A line's dipole needn't follow from the mean Born charges, since their principal values run from −2.72 to −0.44 for F.", "The remaining notes are on the crystal's structure and ground state.", "Without a U, the gap in r²SCAN of a compound with moments on an open d shell can be several times too narrow."]}, "run_times": {"this_property": ["r²SCAN finite-difference Γ-point phonons with their ground state (16 atoms, 80 k-points, spin-polarised): 8.2 min on 16 vCPUs (Intel Xeon).", "r²SCAN single point with Berry-phase polarisation, 25 runs (16 atoms, 144 k-points, spin-polarised): 16 to 57 s each on 16 vCPUs, summing to 14 min.", "HSE06 single point (16 atoms, 24 k-points, spin-polarised): 42 s on 16 vCPUs (Intel Xeon).", "HSE06 DFPT permittivity and Born charges with their ground state (16 atoms, 24 k-points, further k-points of its own for the field's response, spin-polarised): 7.1 min on 32 vCPUs (Intel Xeon).", "Together these used 9.8 vCPU-hours."]}}